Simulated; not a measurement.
{"material": "P6₃/mcm Ti₅Si₃(10-10) on Fm-3m GdSb(100)", "family": "joints between two conductors", "design": {"substrate": "GdSb", "film": "Ti5Si3", "fit": 1}, "method": "One abrupt interface between two stoichiometric slabs in vacuum, at 0 K, with the film strained to the substrate. Indices are on the axes of each space group's standard setting. Each crystal was relaxed beforehand in r²SCAN+rVV10 in VASP. The learned potential PET-MAD ranked its faces and endings, and with D3 chose the arrangement, and but for magnetic metals and some other magnets set the film's thinning and inner displacements and each slab's far face, which DFT holds as they are. r²SCAN+rVV10 in our DFT code (PAW, 480 eV, dipole correction) relaxed up to 6 Å on each side of the interface, and the same atoms of each slab alone, for up to three pairs of endings. The values are those of the pair with the highest work of separation less the cost of its two cuts, which is the potential's less what the bare slabs gain in DFT.", "check_against_measurements": {"summary": "The works were compared with published values for 30 pairs. The 6 pairs of solid elements, whose values rest on estimated surface energies, were 0.27 J/m² off (root mean square), but the 24 of a metal on a carbide, nitride or boride, mostly measured as liquid drops and then raised by 28% (the median by which the solid metals' calculated surface energies exceed their liquids' measured surface tensions), were 1.3 J/m² too high on average, and their differences hardly beat predicting none (1.15 against 1.26 J/m²). The work functions of 41 faces, nearly all of elements, were 0.31 eV off, and 0.11 eV too low on average. Works between other compounds, and the distance, are unchecked. About a fifth of the library was added after this comparison: most of its magnets, ordered alloys and semimetals, every crystal of over 24 atoms, and those with Pr, Nd or a noble gas.", "properties": {"work of separation": {"bar": "missed, with an error in a change of 1.18 J/m², against a bar of 0.45 and 1.44 for predicting no change", "least_change_taken_as_resolved": "1.45 J/m²"}, "contact potential": {"bar": "missed, with an error in a change of 0.41 eV, against a bar of 0.30 and 0.82 for predicting no change", "least_change_taken_as_resolved": "0.45 eV"}}}, "known_limit": "Where our DFT code holds a lanthanide's 4f shell in the core, it uses pslibrary's PAW files with an added f projector. That projector was set by agreement with VASP, so a repeat in VASP isn't wholly independent.", "warnings": ["The 4f electrons of Gd are held in the core, as for a trivalent atom, by pslibrary's PAW files with an added f projector that was set by agreement with VASP.", "Nothing tests how far the two crystals would react in time, or whether this interface could be grown. Other faces, endings or oxygen contents can give very different values."], "caution": "Some of these results are doubtful; see the notes after them.", "substrate": {"formula": "GdSb", "space_group": "Fm-3m", "lattice_lengths_A": [6.228, 6.228, 6.228], "face": "(100)", "cells_in_the_ending": 1, "outer_planes_before_relaxing": "GdSb, GdSb at 3.1 Å", "on_the_relaxed_bare_face": "each element's outermost atom lies at a depth of 0.0 Å for Sb and 0.2 Å for Gd", "bare_work_function_eV": 4.09}, "film": {"formula": "Ti5Si3", "space_group": "P6_3/mcm", "lattice_lengths_A": [7.44, 7.44, 5.104], "face": "(10-10)", "cells_in_the_ending": 1, "outer_planes_before_relaxing": "Ti₂, Ti₂ at 0.5 Å, Si₂ at 0.9 Å, Si₂ at 2.3 Å", "on_the_relaxed_bare_face": "each element's outermost atom lies at a depth of 0.0 Å for Ti and 0.4 Å for Si", "note": "The lattice lengths are the unstrained crystal's, and the bare levels the strained film's.", "bare_work_function_eV": 3.68}, "fit": "3 cells of Ti₅Si₃(10-10) on 6 of GdSb(100), with [1-213] along [011], in 116.4 Å² and 144 atoms; the film is strained by +4.9% and −2.6% in the plane and −0.1% along its normal", "values": {"work_of_separation_J_per_m2": 2.3, "shortest_distance_across_A": 2.66, "contact_potential_eV": -0.41}, "standard_errors": {}, "definitions": {"work_of_separation_J_per_m2": "The energy to part the interface into two relaxed slabs, with the film still strained.", "shortest_distance_across_A": "The shortest distance between an atom of the substrate and one of the film.", "contact_potential_eV": "The film's work function less the substrate's, on the bare faces that join."}, "search": ["the learned potential PET-MAD, with D3's dispersion, relaxed 30 placings of 3 pairs of endings, and has a work of separation of 2.36 J/m² for this one", "GdSb ends, before relaxing and in one cell of its face, in GdSb, GdSb at 3.1 Å", "Ti₅Si₃ ends, before relaxing and in one cell of its face, in Ti₂, Ti₂ at 0.5 Å, Si₂ at 0.9 Å, Si₂ at 2.3 Å", "the potential has no spin, and was given Y in place of Gd"], "other_endings": ["in the same DFT with Ti₅Si₃ ending in Ti₂Si₂, Ti₂ at 1.6 Å, Ti₂ at 2.1 Å, Si₂ at 2.5 Å, which ranks 0.60 J/m² behind: contact potential −0.07 eV and work of separation 1.72 J/m², with a bare work function of 4.02 eV for Ti₅Si₃ and Ti–Sb nearest across (its joined cell's furthest atom, of Sb, moved 0.58 Å)", "in the same DFT with Ti₅Si₃ ending in Si₂, Ti₂ at 0.4 Å, Ti₂ at 0.9 Å, Ti₂Si₂ at 2.5 Å, which ranks 0.66 J/m² behind: contact potential +0.59 eV and work of separation 1.69 J/m², with a bare work function of 4.68 eV for Ti₅Si₃ and Si–Gd nearest across (its joined cell's furthest atom, of Ti, moved 0.49 Å)"], "bonding": "shortest distance across 2.66 Å (Ti–Sb, the film's atom first); contacts within 1.17 times their covalent radii and 0.7 Å of both atoms' shortest: Ti–Sb 13.7 per nm² at 2.66–3.29 Å, Si–Gd 3.4 per nm² at 2.95–3.13 Å, Ti–Gd 11.2 per nm² at 3.00–3.55 Å", "structure": {"cell_A": [[8.808, 0.0, 0.0], [0.0, 13.212, 0.0], [0.0, 0.0, 35.84]], "symbols": "Gd Sb Gd Sb Gd Sb Gd Sb Gd Sb Gd Sb Gd Sb Gd Sb Gd Sb Gd Sb Gd Sb Gd Sb Gd Sb Gd Sb Gd Sb Gd Sb Gd Sb Gd Sb Gd Sb Gd Sb Gd Sb Gd Sb Gd Sb Gd Sb Ti Ti Si Si Ti Ti Ti Ti Si Si Si Si Ti Ti Ti Ti Ti Ti Si Si Ti Ti Ti Ti Si Si Si Si Ti Ti Ti Ti Ti Ti Si Si Ti Ti Ti Ti Si Si Si Si Ti Ti Ti Ti Ti Ti Si Si Ti Ti Ti Ti Si Si Si Si Ti Ti Ti Ti Ti Ti Si Si Ti Ti Ti Ti Si Si Si Si Ti Ti Ti Ti Ti Ti Si Si Ti Ti Ti Ti Si Si Si Si Ti Ti Ti Ti", "substrate_atoms": 48, "positions_from_the_learned_potential_A": [[2.2, 2.21, 6.77], [8.81, 0.01, 6.53], [0.0, 0.01, 9.68], [2.2, 2.21, 9.76], [2.18, 2.23, 12.82], [0.03, 13.2, 12.78], [0.39, 13.14, 15.83], [1.97, 2.48, 15.95], [2.2, 6.61, 6.77], [8.81, 4.41, 6.53], [0.0, 4.41, 9.68], [2.2, 6.61, 9.76], [2.22, 6.58, 12.84], [8.78, 4.42, 12.77], [8.43, 4.47, 15.83], [1.97, 6.51, 16.06], [2.2, 11.02, 6.77], [8.81, 8.82, 6.53], [0.0, 8.81, 9.68], [2.2, 11.02, 9.76], [2.24, 11.02, 12.75], [0.0, 8.81, 12.64], [0.01, 8.81, 15.52], [2.23, 10.86, 15.77], [6.6, 2.21, 6.77], [4.4, 0.01, 6.53], [4.41, 0.01, 9.68], [6.61, 2.21, 9.76], [6.63, 2.17, 12.82], [4.41, 0.03, 12.85], [4.53, 13.18, 15.97], [6.86, 1.92, 15.95], [6.6, 6.61, 6.77], [4.4, 4.41, 6.53], [4.41, 4.41, 9.68], [6.61, 6.61, 9.76], [6.57, 6.6, 12.74], [4.4, 4.38, 12.85], [4.28, 4.44, 15.96], [6.59, 6.75, 15.77], [6.6, 11.02, 6.77], [4.4, 8.82, 6.53], [4.41, 8.81, 9.68], [6.61, 11.02, 9.76], [6.59, 11.04, 12.84], [4.41, 8.81, 12.89], [4.42, 8.82, 16.06], [6.84, 11.12, 16.06], [8.15, 4.35, 29.21], [0.65, 0.06, 29.21], [1.38, 2.78, 29.31], [7.42, 1.63, 29.31], [2.92, 1.66, 27.7], [5.88, 2.74, 27.7], [7.34, 13.21, 27.18], [8.8, 2.2, 27.17], [1.06, 12.98, 26.78], [7.74, 4.64, 26.78], [1.87, 2.43, 25.4], [6.93, 1.98, 25.4], [1.47, 11.01, 25.03], [2.93, 13.21, 24.99], [8.79, 0.52, 24.5], [0.01, 3.88, 24.5], [2.11, 2.15, 22.89], [6.69, 2.25, 22.88], [7.27, 5.08, 22.89], [1.53, 12.53, 22.88], [8.8, 3.9, 21.26], [0.0, 0.5, 21.26], [4.4, 2.2, 20.73], [5.9, 4.38, 20.77], [7.0, 1.96, 20.38], [1.8, 2.45, 20.38], [7.79, 4.64, 18.89], [1.02, 12.97, 18.89], [7.29, 0.0, 18.5], [8.81, 2.2, 18.42], [5.86, 2.7, 18.29], [2.94, 1.69, 18.3], [2.28, 8.75, 29.21], [3.59, 4.46, 29.21], [4.31, 7.19, 29.31], [1.55, 6.03, 29.31], [5.86, 6.06, 27.7], [0.0, 7.14, 27.7], [1.46, 4.4, 27.18], [2.93, 6.6, 27.17], [4.0, 4.17, 26.78], [1.86, 9.04, 26.78], [4.81, 6.83, 25.4], [1.06, 6.38, 25.4], [4.4, 2.2, 25.03], [5.87, 4.4, 24.99], [2.92, 4.92, 24.5], [2.94, 8.29, 24.5], [5.07, 6.51, 22.95], [0.81, 6.64, 22.89], [1.37, 9.5, 22.9], [4.48, 3.72, 22.89], [2.95, 8.28, 21.39], [2.9, 4.87, 21.29], [7.33, 6.63, 20.7], [8.8, 8.81, 20.78], [1.08, 6.36, 20.37], [4.75, 6.74, 20.52], [1.87, 8.98, 18.94], [4.02, 4.22, 18.92], [1.51, 4.41, 18.51], [3.01, 6.62, 18.63], [0.0, 7.08, 18.17], [5.83, 6.15, 18.3], [5.21, 13.16, 29.21], [6.52, 8.86, 29.21], [7.25, 11.59, 29.31], [4.49, 10.43, 29.31], [8.8, 10.47, 27.7], [2.94, 11.55, 27.7], [4.4, 8.81, 27.18], [5.87, 11.01, 27.17], [6.94, 8.57, 26.78], [4.8, 0.23, 26.78], [7.75, 11.23, 25.4], [3.99, 10.78, 25.4], [7.34, 6.6, 25.03], [8.8, 8.81, 24.99], [5.86, 9.33, 24.5], [5.88, 12.69, 24.5], [7.99, 10.97, 22.88], [3.73, 11.1, 22.95], [4.32, 0.69, 22.89], [7.43, 8.11, 22.9], [5.91, 12.75, 21.29], [5.86, 9.34, 21.39], [1.48, 10.98, 20.7], [2.91, 0.02, 20.77], [4.06, 10.88, 20.52], [7.72, 11.26, 20.36], [4.78, 0.19, 18.92], [6.94, 8.63, 18.93], [4.4, 8.81, 19.09], [5.79, 10.99, 18.63], [2.98, 11.46, 18.3], [0.0, 10.53, 18.17]], "relaxed_positions_A": [[2.2, 2.21, 6.77], [8.81, 0.01, 6.53], [0.0, 0.01, 9.68], [2.2, 2.21, 9.76], [2.19, 2.24, 12.83], [0.02, 13.21, 12.78], [0.4, 13.16, 15.84], [1.98, 2.49, 16.0], [2.2, 6.61, 6.77], [8.81, 4.41, 6.53], [0.0, 4.41, 9.68], [2.2, 6.61, 9.76], [2.21, 6.58, 12.85], [8.78, 4.41, 12.78], [8.41, 4.46, 15.84], [1.96, 6.49, 16.13], [2.2, 11.02, 6.77], [8.81, 8.82, 6.53], [0.0, 8.81, 9.68], [2.2, 11.02, 9.76], [2.24, 11.02, 12.78], [0.0, 8.81, 12.67], [0.0, 8.81, 15.57], [2.23, 10.87, 15.83], [6.6, 2.21, 6.77], [4.4, 0.01, 6.53], [4.41, 0.01, 9.68], [6.61, 2.21, 9.76], [6.62, 2.17, 12.84], [4.4, 0.02, 12.87], [4.51, 13.18, 16.02], [6.83, 1.92, 16.0], [6.6, 6.61, 6.77], [4.4, 4.41, 6.53], [4.41, 4.41, 9.68], [6.61, 6.61, 9.76], [6.57, 6.61, 12.78], [4.41, 4.39, 12.87], [4.3, 4.44, 16.02], [6.58, 6.75, 15.83], [6.6, 11.02, 6.77], [4.4, 8.82, 6.53], [4.41, 8.81, 9.68], [6.61, 11.02, 9.76], [6.6, 11.04, 12.85], [4.4, 8.81, 12.92], [4.4, 8.81, 16.17], [6.85, 11.13, 16.13], [8.15, 4.35, 29.29], [0.65, 0.06, 29.29], [1.38, 2.79, 29.4], [7.43, 1.63, 29.4], [2.93, 1.66, 27.79], [5.88, 2.74, 27.79], [7.34, 13.22, 27.27], [8.81, 2.2, 27.25], [1.07, 12.98, 26.87], [7.74, 4.64, 26.87], [1.88, 2.43, 25.49], [6.93, 1.98, 25.49], [1.47, 11.01, 25.11], [2.93, 13.22, 25.08], [8.79, 0.52, 24.59], [0.01, 3.89, 24.59], [2.13, 2.16, 22.96], [6.67, 2.25, 22.96], [7.29, 5.09, 22.95], [1.52, 12.53, 22.95], [8.78, 3.9, 21.3], [0.02, 0.51, 21.3], [4.4, 2.2, 20.8], [5.9, 4.38, 20.84], [7.0, 1.95, 20.46], [1.81, 2.46, 20.46], [7.76, 4.63, 18.9], [1.04, 12.99, 18.9], [7.31, 0.0, 18.56], [8.81, 2.2, 18.49], [5.88, 2.69, 18.36], [2.92, 1.72, 18.36], [2.28, 8.76, 29.29], [3.59, 4.47, 29.29], [4.32, 7.19, 29.4], [1.55, 6.03, 29.4], [5.86, 6.07, 27.79], [0.01, 7.15, 27.79], [1.47, 4.41, 27.27], [2.93, 6.61, 27.25], [4.0, 4.17, 26.87], [1.87, 9.04, 26.87], [4.81, 6.84, 25.49], [1.06, 6.38, 25.49], [4.4, 2.2, 25.11], [5.87, 4.41, 25.08], [2.92, 4.93, 24.59], [2.95, 8.29, 24.59], [5.08, 6.52, 23.02], [0.79, 6.65, 22.96], [1.39, 9.51, 22.96], [4.47, 3.72, 22.96], [2.94, 8.26, 21.44], [2.9, 4.85, 21.33], [7.31, 6.64, 20.74], [8.81, 8.81, 20.84], [1.07, 6.35, 20.44], [4.74, 6.73, 20.59], [1.86, 8.97, 18.93], [4.02, 4.2, 18.95], [1.5, 4.41, 18.56], [3.0, 6.6, 18.69], [-0.01, 7.06, 18.23], [5.81, 6.15, 18.36], [5.22, 13.16, 29.29], [6.52, 8.87, 29.29], [7.25, 11.6, 29.4], [4.49, 10.44, 29.4], [8.8, 10.47, 27.79], [2.94, 11.55, 27.79], [4.4, 8.81, 27.27], [5.87, 11.01, 27.25], [6.94, 8.58, 26.87], [4.8, 0.24, 26.87], [7.75, 11.24, 25.49], [3.99, 10.79, 25.49], [7.34, 6.61, 25.11], [8.81, 8.81, 25.08], [5.86, 9.33, 24.59], [5.88, 12.7, 24.59], [8.01, 10.97, 22.96], [3.72, 11.1, 23.02], [4.33, 0.69, 22.96], [7.42, 8.11, 22.96], [5.91, 12.77, 21.33], [5.87, 9.36, 21.44], [1.5, 10.98, 20.74], [2.91, 0.03, 20.84], [4.07, 10.89, 20.59], [7.73, 11.27, 20.44], [4.78, 0.2, 18.95], [6.94, 8.65, 18.93], [4.4, 8.81, 19.17], [5.8, 11.02, 18.69], [2.99, 11.47, 18.36], [0.0, 10.56, 18.23]], "largest_force_eV_per_A": 0.018}, "notes_on_the_results": {"warnings": ["GdSb has few states at its Fermi level, which its faces, strain or doping can therefore move, and it's calculated without spin–orbit coupling."]}, "run_times": ["structure search with the learned potential PET-MAD and D3 (144 atoms): 303 s on 16 vCPUs (AMD EPYC).", "r²SCAN+rVV10 relaxation of a slab in our DFT code, 4 runs (48 to 144 atoms): 86 to 1,622 s each on 16 vCPUs (AMD EPYC).", "r²SCAN+rVV10 single point of a slab in our DFT code, 3 runs (144 atoms): 782 to 1,196 s each on 60 vCPUs (AMD EPYC, Intel Xeon).", "r²SCAN+rVV10 single point of a slab in our DFT code (48 atoms): 382 s on 16 vCPUs (AMD EPYC).", "r²SCAN+rVV10 relaxation of a slab in our DFT code, 3 runs (96 atoms): 82 to 207 s each on 16 vCPUs (AMD EPYC).", "r²SCAN+rVV10 single point of a slab in our DFT code, 3 runs (96 atoms): 206 to 266 s each on 16 vCPUs (Intel Xeon)."]}